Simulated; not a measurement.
{"formula": "Ta3Au", "space_group": "P4/mmm", "property": "Mössbauer parameters", "of": {"nucleus": "197Au"}, "method": {"name": "r²SCAN", "program": "dft", "known_error": "Those of linear gold(I) were 11 to 38% too small, and those of square-planar gold(III) up to 1.9 mm/s off, most of all where the measured one is near zero."}, "notes": ["Spin–orbit coupling is left out, which can move the gradients at and beside Ta and Au. In our tests it moved some heavy elements' by next to nothing, and Bi's in Bi₂Se₃ by over half.", "The line was fitted to shifts from −1.47 to +2.45 mm/s, so one outside that range may be further off."], "caution": "The crystal's structure or ground state is in some doubt; see the notes after the results.", "values": {"sites": {"Au": {"isomer_shift_mm_per_s": null, "quadrupole_splitting_mm_per_s": -1.73, "Vzz_1e21_V_per_m2": -16.3, "asymmetry": 0, "Vzz_axis": "along c (towards a neighbouring Ta)"}}}, "structure": {"cell": {"a": 3.373, "c": 6.239}, "sites": [["Ta", "1a", 0, 0, 0], ["Ta", "2h", 0.5, 0.5, 0.2422], ["Au", "1b", 0, 0, 0.5]], "relaxed_in": "r²SCAN", "starting_structure": "a calculated one from the Alexandria database"}, "ground_state": {"method": "r²SCAN", "program": "dft", "energy_above_hull_meV_per_atom": 71, "magnetic_order": "none"}, "notes_on_the_results": {"notes": ["The parameters are for atoms at rest. Velocities are for the γ ray of 77.3 keV. The splitting has the sign of eQVzz, for the ground level's tabulated quadrupole moment Q of +547 mb (Stone, IAEA, INDC(NDS)-0833, 2021).", "At Au the isomer shift comes out as +4.85 mm/s.", "By Löwdin's projections in the DFT code, Au's d orbitals hold 9.45 electrons, and dxy + dx²−y² − (dxz + dyz)/2 − dz² is +0.04, with z along the axis of Vzz. These counts move charge from anions to cations, so they compare only between sites with like neighbours, and to about 0.03 electron. A positive imbalance makes Vzz more positive, but uneven p orbitals, which aren't counted, often outweigh it.", "The isomer shift is against a source in Pt, from the density at the nucleus by a straight line that is fitted to the measured shifts of 12 sites. It misses those by nearly a fifth of their range, so the shift isn't given as a value.", "The remaining notes are on the crystal's structure and ground state.", "Another structure of this formula, one built by analogy with a form of Nb₃Au, in space group Cmmm, lies 22 meV per atom below the crystal.", "Another structure of this formula, a measured one (COD 1510309) in space group Pm-3n, lies 17 meV per atom below the crystal."]}, "run_times": {"this_property": ["r²SCAN single point with electric field gradients (4 atoms, 13,824 k-points): 4.1 min on 4 vCPUs (Intel Xeon).", "r²SCAN single point with electric field gradients on a coarser k-mesh as a check (4 atoms, 5,202 k-points): 38 s on 4 vCPUs (Intel Xeon).", "r²SCAN single point (4 atoms, 3,072 k-points): 23 s on 4 vCPUs (Intel Xeon).", "Together these used 20 vCPU-minutes."]}}